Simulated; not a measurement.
{"formula": "Co2CuGe2", "space_group": "Pmma", "property": "phonon-limited electrical resistivity", "method": {"name": "An attempt at harmonic phonons and their coupling to each spin's electrons by linear response in PBEsol, without spin–orbit coupling, and then at the Boltzmann equation with the spins held as they came out, whose result our own script scales to the converged plasma energies", "program": "dft"}, "notes": ["Magnons and disorder of the spins are left out. They add to the resistivity and mix the two spins' currents, the more so the nearer the ordering temperature is, which isn't calculated here.", "These numbers are for spins that are held in order, which can itself make directions differ. If the real crystal orders only below 300 K, or not at all, then at 300 K its current isn't polarised, and any disordered moments may scatter more than the phonons do.", "It's in PBEsol since we don't run r²SCAN's linear response on magnets.", "The remaining notes are on the crystal's structure and ground state.", "r²SCAN puts the magnetic metals Cr, Fe and Co too low in energy beside many of their compounds, so one that has been made can seem unstable, most of all where that element is among its competing phases.", "r²SCAN can give a metal moments that are too large, or that the real one lacks, and can choose the wrong order."], "caution": "Some of these results are doubtful; see the notes after them.", "structure": {"cell": {"a": 4.959, "b": 3.83, "c": 6.626}, "sites": [["Co", "2a", 0, 0, 0], ["Co", "2e", 0.25, 0, 0.3413], ["Cu", "2d", 0, 0.5, 0.5], ["Ge", "2e", 0.25, 0, 0.6968], ["Ge", "2f", 0.25, 0.5, 0.1217]], "relaxed_in": "r²SCAN", "starting_structure": "a calculated one from the Materials Project"}, "values": {"resistivity_300K_microohm_cm": null}, "ground_state": {"method": "r²SCAN", "program": "dft", "energy_above_hull_meV_per_atom": 25, "magnetic_order": "ferromagnetic"}, "notes_on_the_results": {"notes": ["No value is given. PBEsol loses or turns 61% of its moments, so the response would be of another state than the ground state's. Either state may be the real one.", "Its moments change by 24% with the smearing and k-points of the linear response, so they are too fragile for it. The run's numbers follow all the same. They may be far off.", "The DFT code relaxed the crystal again in PBEsol, starting from the ground state's magnetic order, where its volume is 1.4% smaller. The moments within its atoms' spheres are 57% below the ground state's, and its net moment is 0.42 μB per formula unit, against the ground state's 0.89. Linear response gave its harmonic phonons and their coupling to each spin's electrons, on a mesh that stands for a supercell 11 Å wide.", "With the spins held as they came out, the Boltzmann equation gives a perfect crystal 23.8 μΩ cm from phonons at 300 K, as the inverse of its mean conductivity. It is 35.6 along a, 12.1 along b and 64.8 along c. The mean free path, weighted by the current, is 5.78 nm.", "Carriers, in PBEsol: those of the majority spin have a plasma energy of 2.96 eV and 0.27 states per eV per atom, with λ = 0.30 and λ_tr = 0.32. Those of the minority have a plasma energy of 2.89 eV and 0.50 states per eV per atom, with λ = 0.78 and λ_tr = 0.56. λ_tr counts each collision by how much it turns the current.", "By Ziman's formula, each spin's conductivity goes as its plasma energy squared over λ_tr. If only phonons scatter, and no collision flips a spin, the current's spin polarisation is then +30% in the mean over directions, and runs from +17% to +60% with the direction.", "By Drude's formula, the resistivity is scaled from the plasma energies on the Fermi surface's mesh to the converged ones. On half as many points along each axis of that mesh, it differs by up to 3%. For a spin that carries much of the current, the density of states on the mesh for the Fermi surface is 4% above the converged one, so λ is probably about as much too high. The phonons' own mesh wasn't refined. At q = (0, 0, 0.5), q = (0, 0.5, 0), q = (0, 0.5, 0.5), q = (0.5, 0, 0.5), q = (0.5, 0.5, 0) and q = (0.5, 0.5, 0.5) in the reciprocal axes of the cell that is given, where a distortion would double the primitive cell, the phonons are merely interpolated, so an instability there could be missed."], "on_the_method": {"known_error": "It leaves out magnons and disorder of the spins, and in our tests it gave 0.24 to 0.79 times the measured resistivities of seven magnets that are ordered at 300 K, and Fe's current a polarisation of 21%, against 77% measured in a film (arXiv:2412.20531). Those runs had passed the checks that this one failed."}}, "run_times": {"this_property": ["PBEsol single point, 2 runs (10 atoms, spin-polarised): 10 s (72 k-points) and 85 s (756 k-points) on 4 vCPUs (Intel Xeon).", "PBEsol relaxation (10 atoms, 280 k-points, spin-polarised, 5 steps): 6 s on 16 vCPUs (AMD EPYC).", "PBEsol DFPT electron–phonon coupling with its ground state and Boltzmann resistivity (10 atoms, 324 k-points, 12-point q-mesh, 6,144-point fine k- and q-mesh, spin-polarised): 81 min on 60 vCPUs (Intel Xeon).", "Together these used 81 vCPU-hours."]}}